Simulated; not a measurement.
{"formula": "K2LiZnBr5", "space_group": "Cmc2_1", "property": "effective masses", "method": {"name": "r²SCAN+rVV10 without spin–orbit coupling or phonons, as the bare bands' conductivity masses, averaged over each edge's carriers at 300 K", "program": "The DFT code and BoltzTraP2 26.3.1", "known_error": "In our tests against HSE06 with spin–orbit coupling, r²SCAN's mean masses were 8% off for the electrons of 12 semiconductors and 13% off for the holes of nine, which were mostly too light."}, "notes": ["A carrier's mass is the harmonic mean over directions.", "The distance to the next band is the least at one k-point, among the states within 0.1 eV of the edge.", "Values are capped at 50 mₑ. A heavier mass is only rough, and the interpolation's noise can make it far too light.", "The remaining notes are on the crystal's structure and ground state.", "The gap of a halide in r²SCAN+rVV10 is typically 25 to 35% too narrow, by our tests."], "structure": {"cell": {"a": 4.073, "b": 18.977, "c": 13.249}, "sites": [["K", "4a", 0, 0.1265, 0], ["K", "4a", 0, 0.1349, 0.3673], ["Li", "4a", 0, 0.2223, 0.6479], ["Zn", "4a", 0, 0.4365, 0.2565], ["Br", "4a", 0, 0.0395, 0.6573], ["Br", "4a", 0, 0.2977, 0.0298], ["Br", "4a", 0, 0.315, 0.3086], ["Br", "4a", 0, 0.352, 0.6822], ["Br", "4a", 0, 0.5005, 0.4118]], "relaxed_in": "r²SCAN+rVV10", "starting_structure": "a calculated one from the Alexandria database"}, "values": {"electron_mass_mₑ": 0.42, "electron_masses_by_direction_mₑ": {"along a": 0.26, "along c": 0.45, "along b": 1.0}, "electron_density_of_states_mass_mₑ": 0.47, "effective_density_of_conduction_states_at_300_K_per_cm3": 8e+18, "conduction_bottom_at": "Γ", "distance_to_the_next_conduction_band_eV": 0.59, "hole_mass_mₑ": 2.2, "hole_masses_by_direction_mₑ": {"along a": 0.76, "along c": 21, "along b": "over 50"}, "hole_density_of_states_mass_mₑ": 4.5, "effective_density_of_valence_states_at_300_K_per_cm3": 2.4e+20, "valence_top_at": "Γ", "distance_to_the_next_valence_band_eV": 0.0}, "ground_state": {"method": "r²SCAN+rVV10", "program": "dft", "energy_above_hull_meV_per_atom": 23, "magnetic_order": "none"}, "notes_on_the_results": {"notes": ["Holes, whose edge lies at Γ: 0.76 mₑ along a, 20.7 along c and 130 along b, with a harmonic mean of 2.18. Their density-of-states mass, with all bands and valleys, is 4.50 mₑ. At the edge's own wavevector, the next band lies 0.05 eV lower. Among the states within 0.1 eV of the edge, that vertical distance falls to zero."]}, "run_times": {"this_property": ["r²SCAN+rVV10 single point with band energies, 6 runs (18 atoms, 20 k-points): from 9 s (bands at 42 k-points) to 75 s (bands at 320 k-points) on 16 vCPUs, summing to 4.2 min.", "BoltzTraP2, band interpolation and Boltzmann transport (18 atoms, 8 bands, 277 irreducible k-points): 14 s on 4 vCPUs (AMD EPYC).", "Together these used 68 vCPU-minutes."]}}